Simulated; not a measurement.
{"formula": "ScMgAuGa", "space_group": "F-43m", "property": "relaxed structure and formation energy", "method": {"name": "r²SCAN", "program": "our DFT code", "known_error": "On alloys and other crystals with few anions or none in our tests, it missed measured formation enthalpies by 0.05 eV per atom and volumes by 1.5% on average. Its competing phases and elements may have used any of our builds. Put on one zero, their energies agreed within 0.13 meV per atom in nine of ten, but about one magnetic run in fifty ended in another state."}, "notes": ["A learned potential took the relaxation's first steps, and DFT finished it. No distortion of lower symmetry was looked for, except any that an order of spins or orbitals brings, so the crystal may be unstable against one.", "The values with spin–orbit coupling rest on a further run, with no atom moved. All the others leave it out. In our tests on six compounds, our DFT code and VASP differed by 0.01 eV per atom on average in the coupling's effect on the formation energy.", "The hull is built from a list of measured and predicted phases of these elements, in the same method. Most of those were relaxed by a learned potential and then loosely by DFT, which in a few left the potential's cell as it was.", "In our tests the cohesive energies of 22 transition metals missed by 0.4 eV per atom on average, and a compound carries its elements' errors in proportion.", "The states at the Fermi level are averaged over about 0.1 eV.", "The formation energy is relative to hcp Sc (ferromagnetic in r²SCAN, unlike the real metal; the moments lower that metal by about 40 meV per Sc atom), hcp Mg, fcc Au and α-Ga.", "Our list of phases has no other structure of this formula, so none was compared."], "values": {"formation_energy_eV_per_atom": -0.636, "energy_above_hull_meV_per_atom": 28, "cohesive_energy_eV_per_atom": 3.64, "band_gap_eV": 0.0, "states_at_fermi_level_per_eV_per_atom": 0.29, "unenhanced_sommerfeld_coefficient_mJ_per_K2_per_mol_of_atoms": 0.7, "density_g_per_cm3": 7.65, "volume_Å3_per_atom": 18.23, "magnetic_order": "none", "formation_energy_with_spin_orbit_eV_per_atom": -0.649, "band_gap_with_spin_orbit_eV": 0.0, "states_at_fermi_level_with_spin_orbit_per_eV_per_atom": 0.31, "dimensions_of_bonding": 3, "is_polar": false, "nearest_neighbours_Å": {"Mg–Au": 2.87, "Sc–Au": 2.87, "Sc–Ga": 2.87}, "neighbours": {"Sc": "4 Au at 2.87 Å, 4 Ga at 2.87 Å and 6 Mg at 3.32 Å", "Mg": "4 Au at 2.87 Å, 4 Ga at 2.87 Å and 6 Sc at 3.32 Å", "Au": "4 Mg at 2.87 Å, 4 Sc at 2.87 Å and 6 Ga at 3.32 Å", "Ga": "4 Sc at 2.87 Å, 4 Mg at 2.87 Å and 6 Au at 3.32 Å"}, "lowest_mixture_of_other_formulas": [{"formula": "Mg2Au", "space_group": "Pnma", "share_of_atoms": 0.375, "formation_energy_eV_per_atom": -0.512}, {"formula": "ScAuGa", "space_group": "Imm2", "share_of_atoms": 0.375, "formation_energy_eV_per_atom": -0.805, "structure_is_by_analogy": true}, {"formula": "ScGa", "space_group": "Cmcm", "share_of_atoms": 0.25, "formation_energy_eV_per_atom": -0.683, "structure_is_from": "the Materials Project"}], "energy_above_that_mixture_meV_per_atom": 28}, "structure": {"cell": {"a": 6.632}, "sites": [["Sc", "4a", 0, 0, 0], ["Mg", "4b", 0.5, 0.5, 0.5], ["Au", "4c", 0.25, 0.25, 0.25], ["Ga", "4d", 0.75, 0.75, 0.75]], "relaxed_in": "r²SCAN", "before_relaxation": {"source": "a calculated one from the Open Quantum Materials Database", "space_group": "F-43m", "cell": {"a": 6.677}, "sites": [["Sc", "4a", 0, 0, 0], ["Mg", "4b", 0.5, 0.5, 0.5], ["Au", "4c", 0.25, 0.25, 0.25], ["Ga", "4d", 0.75, 0.75, 0.75]]}}, "notes_on_the_results": {"notes": ["No lower state came from starting with parallel spins."]}, "run_times": {"relaxation_and_ground_state": ["The learned potential PET-MAD, first guess at the structure, which DFT may not use (4 atoms): 12 s on 4 vCPUs (AMD EPYC).", "Our DFT code, r²SCAN single point, 4 runs (4 atoms): from 6 s (5×5×5 k-mesh, spin-polarised) to 7 s (432 k-points, spin-polarised, light settings) on 4 vCPUs (AMD EPYC), summing to 25 s.", "Our DFT code, r²SCAN relaxation, 2 runs (4 atoms, 4 steps): 7 s (8×8×8 k-mesh) and 18 s (14×14×14 k-mesh) on 4 vCPUs (AMD EPYC).", "Our DFT code, r²SCAN single point with band energies (4 atoms, 9×9×9 k-mesh, bands at 108 k-points): 8 s on 4 vCPUs (AMD EPYC).", "Our DFT code, r²SCAN single point with density of states (4 atoms, 12×12×12 k-mesh): 10 s on 4 vCPUs (AMD EPYC).", "Our DFT code, r²SCAN+SOC single point with density of states (4 atoms, 12×12×12 k-mesh): 12 s on 16 vCPUs (AMD EPYC).", "Together these used 8.5 vCPU-minutes."]}}